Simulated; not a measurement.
{"title": "Electromigration: the electrons' wind on Al as it jumps into a vacancy of CuAl", "method": "Plane-wave PAW DFT, at 570 eV with a Fermi–Dirac smearing of 0.1 eV and no spin–orbit coupling, in a cell of 100 sites at the cold lattice. r²SCAN relaxed this named jump's ends, from shaken starts, and its path, by a nudged elastic band of five images that also tried three routes to the side, and searched its start and top for lower electronic states. Other routes through the crystal weren't searched here. On a spline through that band, and with no further relaxation, 9 images (half of them by symmetry) gave self-consistent Hamiltonians on 4×4×4 k-points, which the program projected on s, p and d orbitals on 2×2×2. The highest energy is that of a parabola through the top three. The wind is from our own script, and not from that program. It sets each Hamiltonian into the infinite crystal, solves for the scattered waves at the Fermi level (broadened by 0.06 eV) to all orders, fills them as a current would with one relaxation time for all, and sums their work on the atom and its yielding neighbours. Between images it interpolates the Hamiltonians by a cubic, and takes more points of that wherever the force peaks. PBEsol, RPBE and LAK take the same path, scaled to each one's own volume of the crystal, and start from the same spin state. This is a jump in the bulk, whereas atoms in a thin line mostly move along its boundaries and faces. LAK's energies aren't given.", "our tests": "From cells of 64 sites to ones of 108 or 125, r²SCAN's K changed by 1 to 11% for the own atoms of Al, Cu and Mo, by 9 µΩ·cm (over half of a value near zero) for Rh's, and by 40% for Ni in NiAl. From about 100 sites to twice as many, it changed by 7% for that jump and by 4% for one of Al in CuAl2. Twice as many images changed it by 2% or less for Mn in Cu and Nb in Al3Nb, by 3 and 12 µΩ·cm (17% and nearly all, of values near zero) for Ir in IrAl and Rh in RhSi, and by 6 to 48% for Co in Cu, Rh, Ir, W and Co2Si, whose electronic state seems to switch on the way. A band of 11 images changed it by at most 5% in five crooked jumps, and twice the broadening raised Mo's by 11%. On unrelaxed jumps in PBEsol, a rough second route through the program's own linear response gave the force at the top within about 15% in Cu and Al and 35% in Mo. The single relaxation time is untested, and matters most where electrons and holes nearly cancel.", "lab check": "This method missed its lab check. Against 14 firmly measured effective charges times resistivities, nearly all in noble or simple metals, the main method had the wrong sign in 1 (sodium, whose cold cell distorted), and erred by a factor of 1.7 on average, with a wrong sign counted as tenfold. Against 14 less certain ones it had the wrong sign in 4, and the factor was 3.3. In transition metals its sign was wrong in 3 of 4. Most measurements include the direct force, and laboratories differ severalfold. We found none for Ru, Mo, Rh, Ir, W or a compound.", "host": {"formula": "CuAl", "structure": "space group C2/m", "space group": "C2/m (12)", "a, b and c in r²SCAN, Å": [11.977, 4.065, 6.856], "α, β and γ, degrees": [90.0, 124.9, 90.0]}, "jump": {"sites": "from the Al site 4i (number 1) to another", "length, Å": 2.85, "in units of a, b and c": [0.19, -0.5, 0.08], "its path, in r²SCAN": "With its copies this jump leads only along chains."}, "result": {"about": "K is the current's work over the whole jump, divided by the jump's length, the charge e and the current density. It's negative where the atom is pushed along the electrons' flow, towards the anode, and K over the metal's resistivity is the wind's part of this jump's effective charge Z*. The field's direct force isn't in it. An element's measured Z* combines all the jumps that carry it through the crystal, and a solute's also has the flow of vacancies around it.", "the wind's coefficient K, in µΩ·cm, for a current along the jump": {"r²SCAN": -87, "PBEsol": -78, "RPBE": -88, "LAK": -95}, "K with the Fermi level 0.05 eV lower and higher, in r²SCAN": [-88, -85], "direction": "As calculated, with the current along the jump, the wind pushes it along the electrons' flow in each method, and their range is 20% of their mean.", "the size of its mean force at 10 MA/cm², in r²SCAN, eV/µm": 0.087, "the highest energy over the start, with no current, eV": {"r²SCAN": 0.57, "PBEsol": 0.46, "RPBE": 0.45}, "rates": {"about": "The common logarithm of (kT/h) exp(−E/kT), per second, for this jump once the vacancy is there, with the highest energy as E. The prefactor is assumed, so it may be a power of ten or two off. In our tests, larger cells changed such barriers by up to 7%, or by up to about 2.5 powers of ten at 105 °C.", "105 °C": {"r²SCAN": 5.3, "PBEsol": 6.8, "RPBE": 6.9}, "400 °C": {"r²SCAN": 8.9, "PBEsol": 9.7, "RPBE": 9.8}}}, "along the path, in r²SCAN": {"the atom's progress along the jump at each image, Å": [0.14, 0.44, 0.76, 1.09, 1.43, 1.76, 2.09, 2.41, 2.71], "energy at each image, eV": [0.0, 0.09, 0.29, 0.49, 0.57, 0.49, 0.29, 0.09, 0.0], "K in each stretch between images, µΩ·cm": [-36, -71, -118, -153, -153, -118, -71, -36], "its nearest atoms in r²SCAN, Å": {"at the start": ["1 Cu at 2.44", "1 Cu at 2.53", "1 Cu at 2.57", "1 Cu at 2.61", "1 Cu at 2.69", "1 Cu at 2.73", "1 Al at 2.82", "1 Al at 2.84"], "at the top": ["2 Cu at 2.32"]}, "the whole defect's resistivity, µΩ·cm per at.%": {"by our script, with Ziman's formula, along the jump": {"at the start": 11.2, "at the middle image": 13.8}, "at the start, as a mean over directions": {"by that formula": 10.3, "by the program's own solver, in r²SCAN": 10.1}}}, "series": ["The electrons' wind on the host atoms in conductors for wiring"], "structures, in r²SCAN": {"crystal": {"primitive vectors, Å": [[0.0, -4.0646, 0.0], [-5.9887, 2.0323, 0.0005], [-2.067, 2.0323, -5.6235]], "atoms, Å": ["Al -4.0278 0 -2.8115", "Al -2.0112 -2.0323 -3.0278", "Al -6.0445 2.0323 -2.5952", "Al -1.4504 -2.0323 -0.0246", "Al -6.6052 2.0323 -5.5984", "Cu 0 0 0", "Cu -5.9096 0 -4.2724", "Cu -2.146 0 -1.3506", "Cu -3.792 -2.0323 -1.2823", "Cu -4.2636 2.0323 -4.3407"], "supercell, in primitive vectors": [[-2, 0, 1], [3, 0, 1], [1, 2, 0]]}, "the jump's two sites, Å": [[-2.0112, -2.0323, -3.0278], [-0.0558, -4.0646, -2.5957]], "the atom and its nearest at the start, from its first site": ["Al 0.089 -0.111 0.024", "Cu 2.119 0.061 -1.325", "Cu -1.776 0.008 1.734", "Cu -0.137 -2.032 1.718", "Cu -0.051 -0.006 -2.581", "Cu -2.248 -0.001 -1.305", "Cu -0.14 2.041 1.688", "Al -1.967 -2.033 0.208", "Al 1.933 2.009 0.413", "Al -1.988 2.016 0.2", "Al 0.584 -0.01 2.972", "Al 1.413 -2.032 -2.483", "Al -1.498 -2.034 -2.618", "Al 1.389 2.047 -2.61", "Al -1.506 2.027 -2.612", "Al 3.838 -0.081 0.288", "Al 0.089 -3.955 0.023", "Cu 2.021 -2.033 3.041", "Al -4.032 -0.017 0.442", "Cu 2.01 2.035 3.026", "Al 0.006 4.059 0.005"], "the atom and its nearest at the top, from its first site": ["Al 0.978 -1.016 0.216", "Cu -0.236 -2.12 1.85", "Cu 2.191 0.087 -1.418", "Al 0.548 -0.001 2.977", "Al 1.407 -2.032 -2.545", "Al -1.909 -1.981 0.171", "Al 3.864 -0.052 0.261", "Al 0.084 -3.969 0.042", "Al 1.872 1.937 0.39", "Cu 2.003 -2.02 2.986", "Cu -0.047 -0.012 -2.554", "Cu -1.725 0.006 1.699", "Cu 3.681 -2.038 -1.267", "Cu -0.154 2.079 1.75", "Cu 2.11 -4.111 -1.318", "Cu -2.29 -0.003 -1.347", "Cu 4.245 -2.029 1.779", "Al -1.491 -2.031 -2.616", "Al 3.446 -0.001 3.048", "Al -1.91 1.974 0.166", "Al 3.866 -4.006 0.266"]}, "run_times": ["r²SCAN relaxation of the perfect crystal (10 atoms): 43 s on 8 vCPUs (AMD EPYC).", "r²SCAN relaxations and nudged elastic band in the DFT code (99 atoms): 2,642 s on 16 vCPUs (AMD EPYC).", "r²SCAN single points along a jump, with their models in local orbitals, in the DFT code (99 atoms): 2,406 s on 32 vCPUs (AMD EPYC 9755).", "PBEsol stresses of the perfect crystal, for its volume, in the DFT code (10 atoms): 108 s on 8 vCPUs (AMD EPYC).", "PBEsol single points along a jump, with their models in local orbitals, in the DFT code (99 atoms): 787 s on 32 vCPUs (AMD EPYC).", "RPBE stresses of the perfect crystal, for its volume, in the DFT code (10 atoms): 80 s on 8 vCPUs (AMD EPYC).", "RPBE single points along a jump, with their models in local orbitals, in the DFT code (99 atoms): 1,566 s on 32 vCPUs (AMD EPYC 9755).", "LAK stresses of the perfect crystal, for its volume, in the DFT code (10 atoms): 170 s on 8 vCPUs (AMD EPYC).", "LAK single points along a jump, with their models in local orbitals, in the DFT code (99 atoms): 2,520 s on 32 vCPUs (AMD EPYC 9755).", "r²SCAN residual resistivity in the DFT code (99 atoms): 307 s on 16 vCPUs (AMD EPYC)."]}